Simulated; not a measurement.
{"property": "segregation of a dopant, solute or vacancy to a planar fault", "host": "Zr", "host_structure": "hcp", "fault": "I2 stacking fault on (0 0 0 1)", "guest": "Nb on a site of Zr", "series": ["Guests on sites of Zr at the I2 stacking fault on (0 0 0 1) in hcp Zr"], "definition": "A segregation energy is that of the cell with the guest at a site, less that with it at the reference, 11.6 Å from the fault's middle. A negative one means that the fault binds the guest.", "method": "r²SCAN, with plane waves and PAW, in a fixed periodic cell of 120 sites, in which the faults lie 26 Å apart and the guest 11.2 Å from its images. The learned potential PET-MAD, which knows no charge, relaxed 12 starts, with the guest or its neighbours pushed off each site. r²SCAN relaxed every atom, from each ideal site, keeping each start's symmetry. The plane waves faded out smoothly about a cutoff of 330 eV, with Gaussian smearing of 0.2 eV, and energies are taken to zero width. It was relaxed on 3×3×1 k-points, and its energy is on 6×6×2. The DFT code's search for lower electronic states ran on each final structure, on the coarser mesh, and included magnetic ones. PBEsol and RPBE repeated the main sites as single points on r²SCAN's structures, at 300 and 300 eV. The structures were scaled by 0.986 for PBEsol and 1.007 for RPBE, which brings the pure host to that functional's own volume. There is no spin–orbit coupling, and no vibration or temperature. Neighbours are listed out to 3.89 Å, or to 1.22 times the nearest one's distance if that is more.", "known_errors": "No segregation energy has been checked directly. The changes that they imply in an intrinsic fault's energy missed their check against four measured alloys of Cu and Ag, with 5 to 10% of solute: all fell, as measured, but the median error was 75% (8 mJ/m²), and the three of Cu fell too far. Wider or longer cells, or denser k-meshes, moved the energies of ten substitutional solutes in nonmagnetic elemental metals by 0.005 eV (5%) on average, and at most by 0.02. Larger cells weren't tried in compounds. A search with three times the starts and no symmetry changed one of 13 cases drawn at random, none of them an interstitial, by over 0.01 eV. That was Ni in TiN, by 0.06, which can leave its site in several directions. A metal's expansion is an estimate, corrected by the finer mesh's stress and a guessed stiffness, and can differ by 0.05 Å from its relaxed structure's.", "segregation_energy_on_the_site_nearest_the_fault's_middle_eV": {"r2SCAN": -0.132, "PBEsol": -0.095, "RPBE": -0.101}, "agreement": "The methods agree on the sign. They span 0.037, or 34% of their mean size.", "sites": [{"height_ang": -1.29, "segregation_energy_eV": {"r2SCAN": -0.132, "PBEsol": -0.095, "RPBE": -0.101}, "r2SCAN": {"without_the_guest": {"stacking": "cubic", "neighbours_ang": "6 Zr at 3.195, 6 Zr at 3.245"}, "neighbours_ang": "2 Zr at 3.130, 3 Zr at 3.145, 1 Zr at 3.153, 6 Zr at 3.215", "move_off_the_site_ang": 0.02, "segregation_on_the_coarser_mesh_eV": -0.117}}, {"height_ang": -3.88, "segregation_energy_eV": {"r2SCAN": -0.081, "PBEsol": -0.07, "RPBE": -0.068}, "r2SCAN": {"without_the_guest": {"stacking": "hexagonal", "neighbours_ang": "6 Zr at 3.195, 6 Zr at 3.245"}, "neighbours_ang": "4 Zr at 3.152, 2 Zr at 3.155, 6 Zr at 3.194", "move_off_the_site_ang": 0.01, "segregation_on_the_coarser_mesh_eV": -0.071}}, {"height_ang": -9.04, "segregation_energy_eV": {"r2SCAN": -0.005}, "r2SCAN": {"without_the_guest": {"stacking": "hexagonal", "neighbours_ang": "6 Zr at 3.185, 6 Zr at 3.245"}, "neighbours_ang": "4 Zr at 3.139, 2 Zr at 3.142, 6 Zr at 3.204", "move_off_the_site_ang": 0.01, "segregation_on_the_coarser_mesh_eV": -0.004}}, {"height_ang": -11.62, "role": "the reference", "stands_at_eV": 0.0, "r2SCAN": {"without_the_guest": {"stacking": "hexagonal", "neighbours_ang": "6 Zr at 3.187, 6 Zr at 3.245"}, "neighbours_ang": "5 Zr at 3.142, 1 Zr at 3.146, 6 Zr at 3.203", "move_off_the_site_ang": 0.0}}], "change_in_the_fault's_energy_for_each_percent_of_those_sites_mJ_per_m2": {"about": "It's an estimate for dilute guests spread at random, with no segregation. One part sums the energies on the 4 atomic planes of Zr nearest the fault, and is uncertain by about 0.4, from the reference alone. The other is from the clean fault's energies in the DFT code under biaxial strains of ±2%, as each per cent changes the lattice by −0.08%, taken as alike along all axes.", "r2SCAN": -8.1, "its_parts": {"from_the_sites": -7.5, "from_the_lattice": -0.7}}, "relaxation_volume_at_the_reference_from_the_cell's_pressure_r2SCAN_ang3": -5.7, "clean_fault_r2SCAN": {"energy_mJ_per_m2": 286, "expansion_along_the_normal_ang": 0.04, "volume_for_each_site_ang3": 23.54}, "perfect_crystal_r2SCAN": {"space_group": "P6_3/mmc (194)", "unstrained_cell_to_which_the_indices_refer": {"a_ang": 3.245, "b_ang": 3.245, "c_ang": 5.155, "alpha": 90.0, "beta": 90.0, "gamma": 120.0}, "bulk_modulus_at_fixed_shape_and_sites_GPa": 95}, "structures_r2SCAN": {"about": "The atoms are those nearest the guest, in Å from it, with z along the fault's normal.", "cell_ang": [[9.734, -5.62, 0.0], [0.0, 11.24, 0.0], [-1.622, -0.937, 25.819]], "at_a_height_of_-1.29_ang": ["Nb 0.000 0.000 0.000", "Zr 0.015 -1.842 2.531", "Zr -1.588 0.934 2.531", "Zr -1.571 -0.907 -2.567", "Zr 1.576 -0.908 -2.566", "Zr 0.001 1.819 -2.566", "Zr 1.624 0.938 2.535", "Zr -1.609 -2.782 -0.025", "Zr -3.214 -0.002 -0.025", "Zr 1.605 2.786 -0.023", "Zr 3.215 -0.003 -0.023", "Zr 1.609 -2.785 -0.024", "Zr -1.607 2.786 -0.024", "Zr -3.238 -1.869 2.574", "Zr 3.265 -1.870 2.577", "Zr 0.013 3.763 2.577", "Zr 3.266 1.886 -2.604", "Zr -3.266 1.886 -2.604", "Zr 0.000 -3.772 -2.604", "Zr 0.007 0.004 -5.186", "Zr -1.608 -0.928 5.145", "Zr 1.634 -0.925 5.146", "Zr 0.016 1.878 5.146", "Zr -1.609 -4.661 2.566", "Zr -4.841 0.937 2.566", "Zr 1.643 -4.664 2.566", "Zr -3.218 3.755 2.566", "Zr 3.250 -3.729 -2.595", "Zr -1.604 4.680 -2.595", "Zr 4.859 -0.947 -2.594"], "at_the_reference": ["Nb 0.000 0.000 0.000", "Zr 1.585 -0.918 2.552", "Zr -0.003 1.831 2.552", "Zr 1.586 -0.916 -2.554", "Zr 0.000 1.831 -2.554", "Zr -1.587 -0.916 -2.555", "Zr -1.590 -0.918 2.554", "Zr -1.591 -2.779 -0.002", "Zr -3.202 0.012 -0.002", "Zr 1.612 2.769 -0.002", "Zr 3.204 0.012 -0.002", "Zr 1.593 -2.781 -0.002", "Zr -1.612 2.770 -0.002", "Zr 3.257 1.881 2.578", "Zr -0.003 -3.765 2.579", "Zr -3.262 1.880 2.579", "Zr 3.260 1.882 -2.580", "Zr -0.001 -3.765 -2.580", "Zr -3.261 1.882 -2.580", "Zr -0.003 -0.002 5.149", "Zr 0.001 0.001 -5.158", "Zr 3.236 -3.739 2.567", "Zr -1.620 4.672 2.567", "Zr 3.238 -3.738 -2.568", "Zr 4.856 -0.937 -2.567", "Zr -1.618 4.673 -2.568", "Zr 1.616 4.673 -2.567", "Zr -4.859 -0.937 2.566", "Zr -3.241 -3.739 2.566", "Zr -4.864 -2.809 -0.001"]}, "run_times": ["r²SCAN relaxation of the perfect crystal, in the DFT code (2 atoms): 15 s on 8 vCPUs (AMD EPYC).", "r²SCAN relaxation of a fault, with single points of it and of the perfect crystal, in the DFT code (10 atoms): 122 s on 16 vCPUs (AMD EPYC).", "a search of a guest's sites and forms on the learned potential PET-MAD (120 atoms): 20 s on 16 vCPUs (AMD EPYC).", "r²SCAN runs of the wide cell without a guest, in the DFT code, 2 runs (120 atoms): 174 to 317 s each on 16 vCPUs (AMD EPYC 9755, Intel Xeon).", "r²SCAN relaxation and single point of a guest at one site, in the DFT code, 4 runs (120 atoms): 1,431 to 1,746 s each on 16 vCPUs (AMD EPYC 9755, Intel Xeon, Intel Xeon 6975P-C).", "PBEsol search for the perfect crystal's volume, in the DFT code (2 atoms): 27 s on 8 vCPUs (Intel Xeon).", "PBEsol single points on r²SCAN's structures, in the DFT code, 3 runs (120 atoms): 563 to 649 s each on 16 vCPUs (AMD EPYC 9755, Intel Xeon 6975P-C).", "RPBE search for the perfect crystal's volume, in the DFT code (2 atoms): 25 s on 8 vCPUs (Intel Xeon).", "RPBE single points on r²SCAN's structures, in the DFT code, 3 runs (120 atoms): 643 to 725 s each on 16 vCPUs (AMD EPYC 9755)."]}